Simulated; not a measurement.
{"formula": "CaFeAl11", "space_group": "C2/m", "property": "Bader charges", "method": {"name": "r²SCAN, with Bader's analysis of the density", "program": "our DFT code", "known_error": "In our tests on over 100 crystals, our DFT code's and VASP's mean charges of an element differed by 0.01 e in the median, and by about 0.3 e at most, in perchlorates, where our DFT code's match a calculation with all the electrons."}, "notes": ["Sites are numbered by element in the order of the structure's list, and are given only where an element's atoms differ by 0.05 e or more.", "A Bader charge is not an oxidation state: in a salt it's usually smaller, and in an alloy it also counts how the atoms share the space.", "Our own script averages the atoms' charges, and gives any maximum of the density on a bond between two like atoms of a non-metal or metalloid to those atoms.", "Electrons between the atoms, as in an electride, count as an atom's unless the density has a maximum there.", "The remaining notes are on the crystal's structure and ground state.", "r²SCAN puts the magnetic metals Cr, Fe and Co too low in energy beside many of their compounds, so one that has been made can seem unstable, most of all where that element is among its competing phases.", "r²SCAN can give a metal moments that are too large, or that the real one lacks, and can choose the wrong order."], "values": {"mean_charges_e": {"Ca": 1.32, "Fe": -2.08, "Al": 0.07}, "charges_of_unlike_sites_e": {"Al1": 0.17, "Al2": -0.26, "Al3": 0.02, "Al4": 0.25}, "mean_basin_volumes_Å3": {"Ca": 13.8, "Fe": 22.1, "Al": 16.5}}, "structure": {"cell": {"a": 5.169, "b": 12.715, "c": 7.039, "beta": 110.33}, "sites": [["Ca", "2a", 0, 0, 0], ["Fe", "2d", 0, 0.5, 0.5], ["Al", "2c", 0, 0, 0.5], ["Al", "4e", 0.25, 0.25, 0], ["Al", "8j", 0.1042, 0.3919, 0.2288], ["Al", "8j", 0.1894, 0.1729, 0.3603]], "relaxed_in": "r²SCAN", "starting_structure": "a calculated one from the Alexandria database"}, "ground_state": {"method": "r²SCAN", "program": "our DFT code", "energy_above_hull_meV_per_atom": 39, "magnetic_order": "antiferromagnetic"}, "run_times": {"this_property": ["Our DFT code, r²SCAN single point with Bader charges (26 atoms, 216 k-points, spin-polarised): 84 s on 16 vCPUs (AMD EPYC)."]}}